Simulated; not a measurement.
{"formula": "Y5Co", "space_group": "C2/m", "property": "altermagnetism and spin splitting", "method": {"name": "r²SCAN", "program": "dft", "known_error": "Its classing of a given order agreed with a second analysis for all 137 antiferromagnets in our tests, so it is as sure as the calculated order and structure."}, "notes": ["The remaining notes are on the crystal's structure and ground state.", "r²SCAN puts the magnetic metals Cr, Fe and Co too low in energy beside many of their compounds, so one that has been made can seem unstable, most of all where that element is among its competing phases.", "r²SCAN can give a metal moments that are too large, or that the real one lacks, and can choose the wrong order."], "structure": {"cell": {"a": 12.271, "b": 3.577, "c": 8.514, "beta": 112.08}, "sites": [["Y", "2a", 0, 0, 0], ["Y", "4i", 0.3353, 0, 0.2175], ["Y", "4i", 0.3705, 0, 0.6311], ["Co", "2c", 0, 0, 0.5]], "relaxed_in": "r²SCAN", "starting_structure": "a calculated one from the Alexandria database"}, "values": {"is_altermagnet": false, "largest_spin_moment_within_a_sphere_μB": 1.58}, "ground_state": {"method": "r²SCAN", "program": "dft", "energy_above_hull_meV_per_atom": 44, "magnetic_order": "antiferromagnetic"}, "notes_on_the_results": {"notes": ["In the calculated order, spins are parallel out to 3.58 Å, and opposed in all of the Co–Co pairs at 6.39 Å and in none at 7.15 Å. The real crystal's pattern can be another.", "It isn't an altermagnet, since a translation takes one spin's atoms to the other's, which makes the two spins' bands the same at every k-point. None of the orders that were searched is one."]}}